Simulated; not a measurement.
{"formula": "BaMn2CmO6", "space_group": "P4/mmm", "property": "magnetic ground state among collinear orders", "method": {"name": "r²SCAN+U (U = 1.7 eV on Mn)", "program": "dft", "known_error": "On oxides and halides with a U in our tests, it told rightly whether a magnet has a net moment or is an antiferromagnet in 158 of 184, missed measured ordered moments by 0.3 μB on average, and gave an order to 10 of 11 that really have none."}, "notes": ["The moments are spins alone, and a site's is that within a sphere whose radius is about 0.4 of its atom's shortest bond.", "A label such as O2 counts that element's sites, in the structure's order.", "The values with spin–orbit coupling rest on a further run, with no atom moved and the spins started along c. All the others leave it out.", "The polarisation is averaged over about 0.1 eV.", "Nearly all the compounds of Cm from which the hull is built are copies of like elements' compounds, so a missing competing phase is likelier than usual."], "caution": "Some of these results are doubtful; see the notes after them.", "structure": {"cell": {"a": 3.893, "c": 7.764}, "sites": [["Ba", "1a", 0, 0, 0], ["Mn", "2h", 0.5, 0.5, 0.2542], ["Cm", "1b", 0, 0, 0.5], ["O", "1c", 0.5, 0.5, 0], ["O", "1d", 0.5, 0.5, 0.5], ["O", "4i", 0, 0.5, 0.2735]], "relaxed_in": "r²SCAN+U (U = 1.7 eV on Mn)", "starting_structure": "a calculated one, made by putting other elements into a structure from the Materials Project or the Crystallography Open Database, with its cell estimated from like compounds, by learned potentials and a fit to DFT's volumes"}, "values": {"magnetic_order": "ferrimagnetic", "kind_of_order_is_decided_in_this_method": true, "net_moment_μB_per_formula_unit": 0.0, "site_moments_μB": {"Mn": 3.1, "Cm": -6.64, "O2": -0.05, "O3": -0.04}, "spin_polarisation_at_fermi_level_percent": 100, "whole_band_gap_of_the_insulating_spin_eV": 2.49, "with_spin_orbit": {"sizes_of_spin_moments_μB": {"Mn": 3.09, "Cm": 6.46}, "net_spin_moment_μB_per_formula_unit": 0.16}, "without_it_on_the_same_k_points": {"sizes_of_spin_moments_μB": {"Mn": 3.09, "Cm": 6.64}, "net_spin_moment_μB_per_formula_unit": 0.0}, "list_of_orders": [{"order": "the ground state's order (spins opposed in all of the Cm–Mn pairs at 3.35 Å, none of the Mn–Mn pairs at 3.82 Å and none at 3.94 Å)", "energy_meV_per_magnetic_atom": -5.0}, {"order": "parallel spins", "energy_meV_per_magnetic_atom": 0}, {"order": "spins opposed in all of the Cm–Mn pairs at 3.35 Å, none of the Mn–Mn pairs at 3.82 Å and all at 3.94 Å", "energy_meV_per_magnetic_atom": 16.1}]}, "ground_state": {"method": "r²SCAN+U", "program": "dft", "energy_above_hull_meV_per_atom": 32}, "notes_on_the_results": {"notes": ["By their coarse meshes of k-points, the list's energies can be several meV off.", "Spins are opposed in all of the Cm–Mn pairs at 3.35 Å and in none of the Mn–Mn pairs at 3.82 Å. The pairs that O bridges at over 140° are Mn–O–Mn at 3.82 to 3.95 Å (171 to 180°), all parallel; and Cm–O–Cm at 5.51 Å (180°), all parallel.", "This is the lowest state found from 14 collinear starts. The list's distances and energies, per Mn or Cm atom, are from rougher runs with fewer k-points, on the structure relaxed from parallel spins. With the two compared states relaxed and with the full k-points, this state lies 4.9 meV per Mn or Cm atom below parallel spins. The list leaves out further states, from +20 up.", "The Mn ions lie on a symmetry axis and, by a rough count from the net moment, may have their d level partly filled, and no run started from a Jahn–Teller distortion that alternates from ion to ion. So r²SCAN+U could have missed a gap that needs such a distortion, or an order of the orbitals or charges.", "The electrons with a U may settle in several states, and this is the lowest that a search found in this cell.", "It is a half-metal, with its gap in the spin of the negative moments.", "The crystal comes out as a metal with its U, which suits insulators: a U favours moments, and an order of charges or orbitals that would open a gap can be missed."]}}